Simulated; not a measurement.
{"formula": "SrHfNi10", "space_group": "Pmmm", "property": "plasma frequency and Fermi velocity", "method": {"name": "r²SCAN", "program": "The DFT code and BoltzTraP2 26.3.1", "known_error": "In our tests on 28 metals, its plasma frequencies missed the measured ones by 13% in the median and were mostly too high, most of all in the magnets Fe and FeSn, at 1.7 and 2.6 times the measured."}, "notes": ["BoltzTraP2 interpolated the bands from 1440 irreducible k-points. The sums over the Fermi surface are at 300 K, without spin–orbit coupling. The plasma frequency is Drude's, unscreened. All electrons are taken to have one mean free path λ, which isn't calculated. Correlations that make electrons heavier are left out.", "These are the figures of the magnetic order that is given, and can change much with that order.", "The remaining notes are on the crystal's structure and ground state.", "r²SCAN can give a metal moments that are too large, or that the real one lacks, and can choose the wrong order."], "structure": {"cell": {"a": 3.91, "b": 4.828, "c": 8.418}, "sites": [["Sr", "1a", 0, 0, 0], ["Hf", "1g", 0, 0.5, 0.5], ["Ni", "1d", 0.5, 0, 0.5], ["Ni", "1f", 0.5, 0.5, 0], ["Ni", "2q", 0, 0, 0.3453], ["Ni", "2r", 0, 0.5, 0.1863], ["Ni", "4v", 0.5, 0.2588, 0.2653]], "relaxed_in": "r²SCAN", "starting_structure": "a calculated one from the Alexandria database"}, "values": {"plasma_frequency_eV": 3.69, "rms_fermi_velocity_1e5_m_per_s": 3.03, "resistivity_times_mean_free_path_1e-16_ohm_m2": 12.7, "lowest_plasma_frequency_eV": 3.08, "highest_plasma_frequency_eV": 4.14, "resistivity_times_mean_free_path_along_best_axis_1e-16_ohm_m2": 10.1, "resistivity_times_mean_free_path_along_worst_axis_1e-16_ohm_m2": 17.4, "spin_polarisation_of_current_percent": 6}, "ground_state": {"method": "r²SCAN", "program": "dft", "energy_above_hull_meV_per_atom": 57, "magnetic_order": "ferromagnetic"}, "notes_on_the_results": {"notes": ["The plasma frequency is 4.14 eV along a, 3.76 along b and 3.08 along c, with a root mean square of 3.69.", "The resistivity times λ is 10.1 × 10⁻¹⁶ Ω m² along a, 12.7 along b and 17.4 along c, with a harmonic mean of 12.7.", "The mean plasma frequency is 2.69 eV for the majority spin and 2.53 eV for the minority spin, which add in squares. In these sums the two spins have 0.17 and 0.58 states per eV and atom, with root-mean-square velocities of 4.68 and 2.35 × 10⁵ m/s. With one relaxation time, the current's spin polarisation is 6%, in favour of the majority spin."]}, "run_times": {"this_property": ["r²SCAN single point with band energies, 11 runs (12 atoms, 550 k-points, spin-polarised): from 32 s (bands at 360 k-points) to 69 s (bands at 320 k-points) on 16 vCPUs (AMD EPYC), summing to 8.0 min.", "BoltzTraP2, band interpolation and Boltzmann transport, 4 runs (12 atoms, 22 bands): from 7 s (92 irreducible k-points) to 18 s (1,440 irreducible k-points) on 4 vCPUs (Intel Xeon), summing to 44 s.", "Together these used 2.2 vCPU-hours."]}}